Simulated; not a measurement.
{"formula": "MgIn2S4", "space_group": "Fd-3m", "property": "point defect", "of": {"defect": "interstitial S"}, "method": {"name": "HSE06 supercell at one k-point, with the atoms held where r²SCAN left them after a search in PBEsol, and corrected for its size", "program": "VASP 6.6.1, with our DFT code for the band gap and the permittivities, and pydefect 0.10.1 for the correction"}, "notes": ["The search stops at a charge of +4, though the defect has more electrons to lose. So a level may be missing where the Fermi level is low.", "The remaining notes are on the crystal's structure and ground state.", "The gap in r²SCAN is typically 20 to 30% too narrow, by our tests."], "caution": "Some of these results are doubtful; see the notes after them.", "values": {"host_band_gap_eV": 2.75, "stable_charges": [4, 2, 1, 0], "further_charges_may_be_stable": true, "transition_levels": [{"charges": "+4/+2", "above_valence_band_eV": 0.48, "below_conduction_band_eV": 2.27}, {"charges": "+2/+1", "above_valence_band_eV": 0.76, "below_conduction_band_eV": 1.99}, {"charges": "+1/0", "above_valence_band_eV": 0.89, "below_conduction_band_eV": 1.86}]}, "structure": {"origin_choice": 2, "cell": {"a": 10.8}, "sites": [["Mg", "8a", 0.125, 0.125, 0.125], ["In", "16d", 0.5, 0.5, 0.5], ["S", "32e", 0.257, 0.257, 0.257]], "relaxed_in": "r²SCAN", "starting_structure": "a calculated one from the Materials Project"}, "ground_state": {"method": "r²SCAN", "program": "our DFT code", "energy_above_hull_meV_per_atom": 0, "magnetic_order": "none"}, "notes_on_the_results": {"notes": ["Charges from +4 to −2 were calculated, in a supercell of 56 atoms whose images lie 10.8 Å apart. There, at one mean-value k-point, away from Γ, VASP relaxed 23 defect structures with PBEsol, and then, with r²SCAN, the best at each charge that the defect held. A relaxation stops, often at its first step in the second functional, once it is predicted to gain under 4 meV more in the first or 8 meV in the second, and that gain is counted. One that runs out of steps may have up to 50 meV left. The size correction (after Kumagai and Oba) uses a static permittivity of 11.4.", "VASP then ran HSE06 on seven of the defect's structures and on the perfect cell, with the atoms held. Those are the states that were stable in r²SCAN or might become so, and the hybrid hasn't tested any other charge. The valence-band top is the perfect cell's highest level, moved by r²SCAN's step from its k-point to the true top, and the gap of 2.7 eV is HSE06's by our DFT code.", "As the Fermi level rises through the gap, the defect's charge goes from +4 to +2, then +1, then 0. (+4/+2) lies 0.48 eV above the valence-band top and 2.27 eV below the conduction-band bottom. It takes more than one electron at once (negative U), and there the charge +3 lies 0.50 eV higher. (+2/+1) lies 0.76 eV above the valence-band top and 1.99 eV below the conduction-band bottom. (+1/0) lies 0.89 eV above the valence-band top and 1.86 eV below the conduction-band bottom. No negative state was found to be stable in the gap (though the crossing (0/−1) lies only 0.37 eV inside the conduction band).", "Counting from the valence-band top, the study from r²SCAN's energies, in the same gap, has (+4/+2) at 0.47 eV; (+2/+1) at 0.56 eV; (+1/0) at 1.00 eV.", "At a charge of 0, it has 1 S at 2.01 Å and 1 Mg at 2.41 Å, and one S atom has moved 1.0 Å away from it. At a charge of +1, with one unpaired electron and 75% of the atoms' spin on two S, it has 1 S at 2.02 Å, and one S atom has moved 1.0 Å away from it. At a charge of +2, it has 2 S at 2.06 Å. At a charge of +4, it has 3 S at 2.06 to 2.09 Å, and one Mg atom has moved 2.0 Å away from it.", "Each charge's spin was chosen at a k-point that splits degenerate levels, and in PBEsol unless another came close there, so a higher one may be the true one. Only its likeliest places were calculated, so a lower one may have been missed. At a charge of +4 it has pushed one Mg so far that it may have taken that atom's site, and left that atom as the interstitial. The two may then cost less apart. Only the nearest neighbours are listed, so longer bonds may be left out.", "The charge +1 is stable by only 0.07 eV, which is within this method's error, so it may not be stable at all. HSE06 often makes so wide a gap too narrow, by a few tenths of an eV or, in the widest, by over 2 eV, so levels may lie further from one edge or both than is given, and one just inside the true gap may be missed.", "The remaining notes are on the crystal's structure and ground state.", "Only estimates put some other structures of this formula higher, so one may still be lower. They rest partly on a stored DFT result in our DFT code's r²SCAN+rVV10, shifted by a fit to the scale of our DFT code's r²SCAN, and partly on a structure that a learned potential relaxed, and DFT didn't."], "on_the_method": {"known_error": "This sort of defect wasn't checked systematically, but donors' levels deeper than 0.1 eV were 0.3 eV from measured ones on average, and anion vacancies' 0.5 eV."}}, "run_times": {"this_property": ["Our DFT code, r²SCAN single point (14 atoms, 3×3×3 k-mesh): 3 s on 4 vCPUs (Intel Xeon 6975P-C).", "Our DFT code, HSE06 single point with band energies (14 atoms, 3×3×3 k-mesh, bands at 1 k-point): 76 s on 16 vCPUs (AMD EPYC).", "Our DFT code, r²SCAN single point with band energies (14 atoms, 4×4×4 k-mesh, bands at 4 k-points): 6 s on 4 vCPUs (AMD EPYC).", "Our DFT code, r²SCAN DFPT Γ-point phonons, permittivity and Born charges with their ground state (14 atoms, 4×4×4 k-mesh, further k-points of its own for the field's response): 32 s on 16 vCPUs (AMD EPYC).", "pydefect, finite-size charge corrections, 30 runs: 2 to 3 s each on 4 vCPUs, summing to 66 s.", "Its runs, timed or not, include those on the perfect crystal, and the semilocal search for the defect's structures."]}}